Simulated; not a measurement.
{"material": "Zn on GaP(001)", "family": "semiconductors under one contact", "design": {"semiconductor": "GaP", "face": "(001)", "contact": "Zn"}, "name": "Zn on GaP(001)", "semiconductor": "GaP", "semiconductor_face": "(001)", "contact": "Zn", "contact_structure": "hcp", "contact_space_group": "P6_3/mmc", "spin": "none, so any magnetic order is left out", "terminating_element": null, "segregated_element": null, "method": "Periodic cells of alternating semiconductor and contact, each with two interfaces and its own orientation of the contact, which takes the strain. The learned potential PET-MAD chose each cell's endings and arrangement. Our DFT code then relaxed all but the semiconductor's middle in r²SCAN (PAW, 480 eV). A barrier joins r²SCAN's Fermi level to the bulk's HSE06 band edges through the electrostatic potential in that middle, with spin–orbit coupling in the valence edge. It and the interface energy are means of the cell's two interfaces. The interface energy is against the bulk semiconductor and the strained contact, whose strain energy is r²SCAN's, at the chemical potentials given, which are in the middle of any range that is left free, and against the pure element for any added atoms. What any stress in that crystal adds to their difference is taken out. The comparison with measurements doesn't test that strain energy. The interface energy with no reservoir has each cell at the potentials that favour it least, of those that the two crystals allow. A relaxation has settled once its forces are under 0.12 eV/Å and the next step promises under 0.03 eV, or once they are under 0.35 eV/Å and two steps have gained under 0.03 eV.", "check_against_measurements": {"summary": "The calculated electron barriers were compared with 84 published values, for cleanly laid metals and a few silicides on 16 semiconductors, and their difference between two semiconductors under one contact was 0.42 eV off (root mean square), or 0.38 eV without two partly finished cases. Diamond, SiC, GaN and ZnO were then set aside, as their barriers had been 0.6 to 1.2 eV off in separate checks of changing the contact, and on the other eleven it was 0.30 eV off, against 0.58 eV for predicting none, with barriers that were 0.16 eV too low on average, and nearly 0.4 eV on ZnS, ZnTe and CdTe. The difference between two contacts on one III–V crystal was worse than predicting none, and so was that between two nitrides or other such compounds on Si or Ge. On Ge, counting a later comparison, six of the seven contacts that were calculated under 0.35 eV measure 0.49 to 0.60. The ordered alloys, InAs, GaSb, AlSb, AlP, BP, BAs, BeTe, CdSe, the polar faces of CdS, compound contacts on any of these but Si and Ge, hole barriers, interface energies and the effect of changing the face are unchecked.", "properties": {"electron barrier": {"bar": "missed, with an error in a change of 0.42 eV, against a bar of 0.40 and 1.50 for predicting no change, once two partly finished cases are counted", "least_change_taken_as_resolved": "0.45 eV"}}, "failed": {"a barrier's change between two contacts on one III–V crystal": "an error in a change of 0.22 eV, against a bar of 0.40 and 0.17 for predicting no change", "a barrier's change between two nitrides or other such compounds on Si or Ge": "an error in a change of 0.36 eV, against a bar of 0.40 and 0.26 for predicting no change"}}, "notes": ["every interface is clean and at 0 K; the search lets the outer 3 to 4 Å of each crystal mix, which for a reactive metal can take up most or all of the contact, as that may be only 11 Å thick", "the search is short and can miss the lowest arrangement, and the barriers have no image lowering or band bending", "the k-mesh is shifted to leave out the zone's centre, so states at a band's very edge aren't sampled; a negative barrier means that the Fermi level lies in the band, and its size is rough", "VASP supplied the band edges' small steps from the k-mesh to the true extrema, and the spin–orbit shift"], "caution": "Some of these results are doubtful; see the notes after them.", "electron_barrier_eV": 1.32, "hole_barrier_eV": 0.92, "hse06_band_gap_eV": 2.23, "interface_energy_J_per_m2": 0.5, "interface_energy_with_no_reservoir_J_per_m2": 0.78, "values_are": "means over the cells", "cells_without_a_result": 0, "barrier_standard_error_eV": null, "barrier_standard_error_is": null, "chemical_potentials_against_the_elements_eV": {"Ga": -0.53, "P": -0.53, "Zn": 0.0}, "cells": [{"contact_face": "(0001)", "contact_strains_percent": [3.7, -0.2], "area_angstrom2": 74.3, "formula": "Ga40P45Zn60", "electron_barrier_eV": 1.32, "hole_barrier_eV": 0.91, "interface_energy_J_per_m2": 0.46, "rough_electron_barriers_at_the_semiconductors_upper_and_lower_faces_from_the_field_in_its_middle_eV": null, "k_mesh": [6, 2, 1], "largest_force_eV_per_angstrom": 0.04, "relaxation_settled": true, "thickest_mixed_layer_angstrom": 0.0, "contact_atoms": 60, "contact_atoms_over_3.6_angstrom_from_the_semiconductors": 44, "structure_from_the_learned_potential": {"lattice_angstrom": [[3.854, 3.854, 0.0], [-11.561, 7.707, 0.0], [-1.099, -0.351, 35.775]], "species": ["Zn", "Zn", "Zn", "Zn", "Zn", "Zn", "Zn", "Zn", "Zn", "Zn", "Zn", "Zn", "Zn", "Zn", "Zn", "Zn", "Zn", "Zn", "Zn", "P", "P", "P", "P", "P", "Ga", "Ga", "Ga", "Ga", "Ga", "P", "P", "P", "P", "P", "Ga", "Ga", "Ga", "Ga", "Ga", "P", "P", "P", "P", "P", "Ga", "Ga", "Ga", "Ga", "Ga", "P", "P", "P", "P", "P", "Ga", "Ga", "Ga", "Ga", "Ga", "P", "P", "P", "P", "P", "Ga", "Ga", "Ga", "Ga", "Ga", "P", "P", "P", "P", "P", "Ga", "Ga", "Ga", "Ga", "Ga", "P", "P", "P", "P", "P", "Ga", "Ga", "Ga", "Ga", "Ga", "P", "P", "P", "P", "P", "Ga", "Ga", "Ga", "Ga", "Ga", "P", "P", "P", "P", "P", "Zn", "Zn", "Zn", "Zn", "Zn", "Zn", "Zn", "Zn", "Zn", "Zn", "Zn", "Zn", "Zn", "Zn", "Zn", "Zn", "Zn", "Zn", "Zn", "Zn", "Zn", "Zn", "Zn", "Zn", "Zn", "Zn", "Zn", "Zn", "Zn", "Zn", "Zn", "Zn", "Zn", "Zn", "Zn", "Zn", "Zn", "Zn", "Zn", "Zn", "Zn"], "cartesian_positions_angstrom": [[-3.48, 7.276, -14.008], [-6.788, 10.536, -14.023], [-0.399, 4.133, -13.98], [-8.572, 8.53, -13.923], [0.179, 1.536, -13.92], [-7.897, 5.993, -13.875], [-1.0, 6.66, -13.859], [-2.882, 4.764, -13.89], [-2.31, 2.259, -13.757], [-5.399, 5.322, -13.715], [2.091, 3.585, -13.587], [-5.98, 7.846, -13.519], [-9.647, 9.461, -11.853], [-5.818, 9.768, -11.833], [3.732, 3.842, -11.618], [-3.862, 3.845, -11.636], [-7.639, 7.713, -11.527], [-4.005, 7.718, -11.559], [0.142, 3.838, -11.542], [-3.847, 5.767, -10.345], [-0.004, 5.787, -10.335], [0.012, 1.896, -10.235], [-7.718, 5.786, -10.225], [-7.706, 9.653, -10.16], [-1.929, 5.78, -8.938], [-2.006, 1.946, -8.879], [-5.699, 5.758, -8.881], [1.871, 1.929, -8.757], [-5.73, 9.632, -8.751], [-1.927, 3.872, -7.529], [-1.924, 7.687, -7.528], [1.917, 3.886, -7.487], [-5.772, 7.672, -7.488], [-9.63, 7.709, -7.441], [-7.722, 11.566, -6.11], [-3.832, 7.704, -6.132], [-7.687, 7.705, -6.108], [-0.02, 3.859, -6.13], [-3.852, 3.854, -6.145], [0.0, 1.927, -4.769], [-7.708, 5.781, -4.769], [-7.708, 9.634, -4.769], [0.0, 5.781, -4.769], [-3.854, 5.781, -4.769], [-5.781, 9.634, -3.406], [-1.927, 5.781, -3.406], [-5.781, 5.781, -3.406], [1.927, 1.927, -3.406], [-1.927, 1.927, -3.406], [-9.634, 7.708, -2.044], [-1.927, 7.708, -2.044], [-5.781, 7.708, -2.044], [1.927, 3.854, -2.044], [-1.927, 3.854, -2.044], [-3.854, 7.708, -0.681], [0.0, 3.854, -0.681], [-3.854, 3.854, -0.681], [-7.708, 7.708, -0.681], [3.854, 3.854, -0.681], [-7.708, 5.781, 0.681], [0.0, 5.781, 0.681], [-3.854, 5.781, 0.681], [-7.708, 9.634, 0.681], [0.0, 1.927, 0.681], [-1.927, 5.781, 2.044], [-9.634, 9.634, 2.044], [-1.927, 1.927, 2.044], [-5.781, 5.781, 2.044], [-5.781, 9.634, 2.044], [-1.927, 7.708, 3.406], [1.927, 3.854, 3.406], [-1.927, 3.854, 3.406], [-5.781, 7.708, 3.406], [-9.634, 7.708, 3.406], [0.0, 3.854, 4.769], [-7.708, 7.708, 4.769], [3.854, 3.854, 4.769], [-3.854, 3.854, 4.769], [-3.854, 7.708, 4.769], [-0.002, 5.778, 6.125], [-7.71, 9.634, 6.126], [-0.005, 1.926, 6.127], [-3.853, 5.78, 6.128], [-7.706, 5.78, 6.124], [-5.778, 9.636, 7.491], [1.922, 1.934, 7.495], [-5.781, 5.782, 7.496], [-1.924, 5.78, 7.498], [-1.932, 1.918, 7.499], [-9.64, 7.71, 8.844], [-1.934, 3.847, 8.849], [-5.781, 7.71, 8.85], [-5.774, 3.855, 8.854], [1.917, 3.85, 8.869], [-7.716, 7.733, 10.204], [-3.849, 7.688, 10.211], [-7.702, 11.56, 10.222], [-0.023, 3.839, 10.229], [-3.846, 3.861, 10.228], [-7.72, 5.789, 11.552], [-0.023, 5.779, 11.59], [-0.001, 1.911, 11.614], [-7.71, 9.635, 11.611], [-3.842, 5.785, 11.622], [-1.95, 1.771, 12.811], [-5.8, 5.833, 12.79], [-5.77, 9.6, 12.828], [1.922, 1.966, 12.858], [-1.919, 5.861, 12.877], [-7.646, 6.087, 14.643], [2.673, 3.565, 14.898], [0.109, 4.167, 14.92], [-5.678, 7.964, 14.933], [-0.518, 6.747, 14.965], [-3.107, 7.376, 14.955], [-8.249, 8.667, 14.939], [0.728, 1.609, 15.138], [-2.457, 4.775, 15.159], [-6.328, 10.642, 15.136], [-5.035, 5.415, 15.154], [-1.832, 2.256, 15.253], [-5.288, 9.512, 17.381], [-6.599, 5.024, 17.323], [-7.215, 7.565, 17.202], [-4.671, 6.98, 17.295], [-2.085, 6.324, 17.38], [0.481, 5.655, 17.372], [-0.746, 1.171, 17.383], [-4.007, 4.385, 17.36], [-1.401, 3.749, 17.404], [1.178, 3.11, 17.356], [-7.847, 10.153, 17.297], [-9.741, 8.226, 17.414], [-6.308, 10.586, 19.672], [-7.596, 6.118, 19.577], [-8.223, 8.642, 19.61], [-5.72, 8.017, 19.64], [-3.145, 7.404, 19.574], [-0.581, 6.742, 19.578], [-1.858, 2.242, 19.614], [-5.081, 5.445, 19.607], [-2.493, 4.812, 19.612], [0.114, 4.166, 19.635], [2.66, 3.533, 19.555], [0.761, 1.623, 19.706]]}, "structure_relaxed_in_r2scan": {"lattice_angstrom": [[3.854, 3.854, 0.0], [-11.561, 7.707, 0.0], [-1.033, -0.335, 35.794]], "species": ["Zn", "Zn", "Zn", "Zn", "Zn", "Zn", "Zn", "Zn", "Zn", "Zn", "Zn", "Zn", "Zn", "Zn", "Zn", "Zn", "Zn", "Zn", "Zn", "P", "P", "P", "P", "P", "Ga", "Ga", "Ga", "Ga", "Ga", "P", "P", "P", "P", "P", "Ga", "Ga", "Ga", "Ga", "Ga", "P", "P", "P", "P", "P", "Ga", "Ga", "Ga", "Ga", "Ga", "P", "P", "P", "P", "P", "Ga", "Ga", "Ga", "Ga", "Ga", "P", "P", "P", "P", "P", "Ga", "Ga", "Ga", "Ga", "Ga", "P", "P", "P", "P", "P", "Ga", "Ga", "Ga", "Ga", "Ga", "P", "P", "P", "P", "P", "Ga", "Ga", "Ga", "Ga", "Ga", "P", "P", "P", "P", "P", "Ga", "Ga", "Ga", "Ga", "Ga", "P", "P", "P", "P", "P", "Zn", "Zn", "Zn", "Zn", "Zn", "Zn", "Zn", "Zn", "Zn", "Zn", "Zn", "Zn", "Zn", "Zn", "Zn", "Zn", "Zn", "Zn", "Zn", "Zn", "Zn", "Zn", "Zn", "Zn", "Zn", "Zn", "Zn", "Zn", "Zn", "Zn", "Zn", "Zn", "Zn", "Zn", "Zn", "Zn", "Zn", "Zn", "Zn", "Zn", "Zn"], "cartesian_positions_angstrom": [[-3.491, 7.275, -13.982], [-6.802, 10.545, -14.006], [-0.442, 4.117, -13.944], [-8.602, 8.536, -13.931], [0.177, 1.548, -13.938], [-7.922, 6.005, -13.925], [-1.019, 6.654, -13.858], [-2.907, 4.747, -13.906], [-2.332, 2.236, -13.808], [-5.426, 5.318, -13.725], [2.077, 3.601, -13.588], [-5.985, 7.838, -13.539], [-9.634, 9.462, -11.865], [-5.819, 9.77, -11.846], [3.719, 3.816, -11.598], [-3.897, 3.852, -11.653], [-7.643, 7.736, -11.544], [-4.102, 7.721, -11.538], [0.215, 3.841, -11.523], [-3.848, 5.768, -10.345], [0.011, 5.796, -10.338], [0.046, 1.885, -10.245], [-7.734, 5.802, -10.233], [-7.689, 9.646, -10.123], [-1.921, 5.78, -8.952], [-1.993, 1.952, -8.895], [-5.701, 5.757, -8.896], [1.89, 1.916, -8.758], [-5.726, 9.644, -8.75], [-1.916, 3.873, -7.534], [-1.924, 7.687, -7.535], [1.925, 3.889, -7.495], [-5.766, 7.67, -7.491], [-9.623, 7.709, -7.421], [-7.722, 11.564, -6.111], [-3.831, 7.701, -6.136], [-7.678, 7.705, -6.107], [-0.011, 3.86, -6.135], [-3.849, 3.853, -6.154], [0.0, 1.927, -4.769], [-7.708, 5.781, -4.769], [-7.708, 9.634, -4.769], [0.0, 5.781, -4.769], [-3.854, 5.781, -4.769], [-5.781, 9.634, -3.406], [-1.927, 5.781, -3.406], [-5.781, 5.781, -3.406], [1.927, 1.927, -3.406], [-1.927, 1.927, -3.406], [-9.634, 7.708, -2.044], [-1.927, 7.708, -2.044], [-5.781, 7.708, -2.044], [1.927, 3.854, -2.044], [-1.927, 3.854, -2.044], [-3.854, 7.708, -0.681], [0.0, 3.854, -0.681], [-3.854, 3.854, -0.681], [-7.708, 7.708, -0.681], [3.854, 3.854, -0.681], [-7.708, 5.781, 0.681], [0.0, 5.781, 0.681], [-3.854, 5.781, 0.681], [-7.708, 9.634, 0.681], [0.0, 1.927, 0.681], [-1.927, 5.781, 2.044], [-9.634, 9.634, 2.044], [-1.927, 1.927, 2.044], [-5.781, 5.781, 2.044], [-5.781, 9.634, 2.044], [-1.927, 7.708, 3.406], [1.927, 3.854, 3.406], [-1.927, 3.854, 3.406], [-5.781, 7.708, 3.406], [-9.634, 7.708, 3.406], [0.0, 3.854, 4.769], [-7.708, 7.708, 4.769], [3.854, 3.854, 4.769], [-3.854, 3.854, 4.769], [-3.854, 7.708, 4.769], [-0.007, 5.779, 6.128], [-7.717, 9.634, 6.129], [-0.01, 1.927, 6.129], [-3.857, 5.781, 6.132], [-7.71, 5.78, 6.127], [-5.786, 9.633, 7.489], [1.913, 1.936, 7.498], [-5.786, 5.782, 7.497], [-1.931, 5.78, 7.502], [-1.938, 1.918, 7.498], [-9.653, 7.707, 8.841], [-1.942, 3.845, 8.852], [-5.791, 7.712, 8.856], [-5.783, 3.858, 8.86], [1.907, 3.854, 8.873], [-7.735, 7.732, 10.204], [-3.86, 7.694, 10.218], [-7.712, 11.566, 10.224], [-0.037, 3.839, 10.236], [-3.856, 3.854, 10.232], [-7.736, 5.801, 11.558], [-0.057, 5.776, 11.594], [0.0, 1.909, 11.611], [-7.731, 9.635, 11.6], [-3.852, 5.785, 11.606], [-1.966, 1.777, 12.764], [-5.805, 5.892, 12.762], [-5.799, 9.57, 12.802], [1.918, 1.975, 12.858], [-1.951, 5.921, 12.88], [-7.656, 6.056, 14.612], [2.67, 3.56, 14.907], [0.11, 4.171, 14.949], [-5.69, 7.923, 14.888], [-0.495, 6.74, 14.932], [-3.091, 7.374, 14.938], [-8.233, 8.637, 14.933], [0.733, 1.618, 15.123], [-2.456, 4.772, 15.127], [-6.342, 10.641, 15.105], [-5.042, 5.385, 15.122], [-1.824, 2.281, 15.197], [-5.263, 9.531, 17.344], [-6.575, 5.028, 17.323], [-7.171, 7.595, 17.31], [-4.625, 6.995, 17.271], [-2.061, 6.335, 17.355], [0.499, 5.669, 17.343], [-0.768, 1.164, 17.366], [-3.982, 4.383, 17.364], [-1.392, 3.744, 17.397], [1.176, 3.108, 17.379], [-7.845, 10.169, 17.315], [-9.743, 8.226, 17.416], [-6.281, 10.592, 19.679], [-7.558, 6.108, 19.606], [-8.214, 8.661, 19.636], [-5.678, 8.018, 19.642], [-3.093, 7.395, 19.595], [-0.553, 6.741, 19.594], [-1.845, 2.251, 19.613], [-5.041, 5.454, 19.608], [-2.465, 4.814, 19.6], [0.108, 4.163, 19.65], [2.653, 3.538, 19.62], [0.751, 1.619, 19.676]]}}, {"contact_face": "(0001)", "contact_strains_percent": [1.6, -2.2], "area_angstrom2": 89.1, "formula": "Ga54P60Zn92", "electron_barrier_eV": 1.24, "hole_barrier_eV": 0.99, "interface_energy_J_per_m2": 0.57, "rough_electron_barriers_at_the_semiconductors_upper_and_lower_faces_from_the_field_in_its_middle_eV": null, "k_mesh": [4, 2, 1], "largest_force_eV_per_angstrom": 0.075, "relaxation_settled": true, "thickest_mixed_layer_angstrom": 0.0, "contact_atoms": 92, "contact_atoms_over_3.6_angstrom_from_the_semiconductors": 73, "structure_from_the_learned_potential": {"lattice_angstrom": [[-7.707, 0.0, 0.0], [-3.854, -11.561, 0.0], [2.406, -2.359, 41.704]], "species": ["Zn", "Zn", "Zn", "Zn", "Zn", "Zn", "Zn", "Zn", "Zn", "Zn", "Zn", "Zn", "Zn", "Zn", "Zn", "Zn", "Zn", "Zn", "Zn", "Zn", "Zn", "Zn", "P", "P", "P", "P", "P", "P", "Ga", "Ga", "Ga", "Ga", "Ga", "Ga", "P", "P", "P", "P", "P", "P", "Ga", "Ga", "Ga", "Ga", "Ga", "Ga", "P", "P", "P", "P", "P", "P", "Ga", "Ga", "Ga", "Ga", "Ga", "Ga", "P", "P", "P", "P", "P", "P", "Ga", "Ga", "Ga", "Ga", "Ga", "Ga", "P", "P", "P", "P", "P", "P", "Ga", "Ga", "Ga", "Ga", "Ga", "Ga", "P", "P", "P", "P", "P", "P", "Ga", "Ga", "Ga", "Ga", "Ga", "Ga", "P", "P", "P", "P", "P", "P", "Ga", "Ga", "Ga", "Ga", "Ga", "Ga", "P", "P", "P", "P", "P", "P", "Ga", "Ga", "Ga", "Ga", "Ga", "Ga", "P", "P", "P", "P", "P", "P", "Ga", "Ga", "Ga", "Ga", "Ga", "Ga", "P", "P", "P", "P", "P", "P", "Zn", "Zn", "Zn", "Zn", "Zn", "Zn", "Zn", "Zn", "Zn", "Zn", "Zn", "Zn", "Zn", "Zn", "Zn", "Zn", "Zn", "Zn", "Zn", "Zn", "Zn", "Zn", "Zn", "Zn", "Zn", "Zn", "Zn", "Zn", "Zn", "Zn", "Zn", "Zn", "Zn", "Zn", "Zn", "Zn", "Zn", "Zn", "Zn", "Zn", "Zn", "Zn", "Zn", "Zn", "Zn", "Zn", "Zn", "Zn", "Zn", "Zn", "Zn", "Zn", "Zn", "Zn", "Zn", "Zn", "Zn", "Zn", "Zn", "Zn", "Zn", "Zn", "Zn", "Zn", "Zn", "Zn", "Zn", "Zn", "Zn", "Zn"], "cartesian_positions_angstrom": [[-5.134, -10.041, -16.684], [-10.313, -10.055, -16.652], [-3.86, -2.989, -16.542], [-5.171, -5.483, -16.575], [-1.275, -3.065, -16.62], [-5.151, -0.73, -16.586], [-6.445, -3.082, -16.599], [-2.564, -5.478, -16.559], [-2.577, -0.722, -16.535], [-3.86, -7.774, -16.561], [-6.401, -7.753, -16.128], [-9.034, -7.759, -16.155], [-7.724, -10.035, -16.212], [-7.72, -5.356, -16.154], [-7.713, -0.756, -16.143], [-3.858, -4.505, -14.487], [-5.867, -1.904, -14.3], [-1.834, -1.916, -14.296], [-5.942, -9.604, -14.218], [-9.48, -9.594, -14.206], [-6.26, -5.814, -14.14], [-9.173, -5.817, -14.142], [-5.791, -11.56, -13.024], [-9.615, -11.557, -13.021], [-5.769, -3.829, -12.987], [-1.933, -3.833, -12.981], [-5.813, -7.705, -12.936], [-9.6, -7.7, -12.925], [-11.557, -11.54, -11.649], [-3.849, -0.006, -11.617], [-3.854, -7.697, -11.606], [-7.704, -7.757, -11.532], [-7.708, -3.87, -11.532], [-3.851, -3.831, -11.516], [-7.704, -1.902, -10.245], [-3.853, -9.634, -10.244], [-3.852, -1.901, -10.208], [-3.854, -5.784, -10.217], [-7.705, -9.675, -10.197], [-7.703, -5.8, -10.2], [-9.641, -9.641, -8.862], [-5.769, -9.644, -8.861], [-1.917, -1.921, -8.858], [-5.784, -1.92, -8.856], [-9.637, -5.778, -8.849], [-5.773, -5.777, -8.845], [-1.925, -3.849, -7.496], [-5.78, -3.848, -7.495], [-9.636, -7.712, -7.497], [-5.778, -7.714, -7.497], [-9.642, -11.561, -7.489], [-5.772, -11.564, -7.489], [-7.706, -7.708, -6.135], [-7.706, -3.853, -6.13], [-3.852, -7.707, -6.133], [-3.852, -3.851, -6.131], [-3.853, 0.001, -6.134], [-7.706, -0.0, -6.125], [-7.708, -5.781, -4.769], [-7.708, -1.927, -4.769], [-3.854, -5.781, -4.769], [-3.854, -1.927, -4.769], [-7.708, -9.634, -4.769], [-3.854, -9.634, -4.769], [-5.781, -9.634, -3.406], [-5.781, -5.781, -3.406], [-9.634, -9.634, -3.406], [-1.927, -5.781, -3.406], [-1.927, -1.927, -3.406], [-5.781, -1.927, -3.406], [-5.781, -7.708, -2.044], [-5.781, -3.854, -2.044], [-9.634, -7.708, -2.044], [-1.927, -3.854, -2.044], [-1.927, 0.0, -2.044], [-5.781, 0.0, -2.044], [-3.854, -11.561, -0.681], [-3.854, -7.708, -0.681], [-7.708, -11.561, -0.681], [-7.708, -7.708, -0.681], [-7.708, -3.854, -0.681], [-3.854, -3.854, -0.681], [-3.854, -9.634, 0.681], [-3.854, -5.781, 0.681], [-7.708, -9.634, 0.681], [-7.708, -5.781, 0.681], [-7.708, -1.927, 0.681], [-3.854, -1.927, 0.681], [-5.781, -1.927, 2.044], [-9.634, -9.634, 2.044], [-1.927, -1.927, 2.044], [-5.781, -9.634, 2.044], [-5.781, -5.781, 2.044], [-9.634, -5.781, 2.044], [-5.781, 0.0, 3.406], [-9.634, -7.708, 3.406], [-1.927, 0.0, 3.406], [-5.781, -7.708, 3.406], [-5.781, -3.854, 3.406], [-1.927, -3.854, 3.406], [-3.854, -3.854, 4.769], [-7.708, -11.561, 4.769], [-7.708, -3.854, 4.769], [-3.854, -11.561, 4.769], [-3.854, -7.708, 4.769], [-7.708, -7.708, 4.769], [-3.854, -1.932, 6.131], [-7.707, -9.632, 6.13], [-7.712, -1.926, 6.129], [-3.855, -9.629, 6.139], [-3.851, -5.786, 6.141], [-7.71, -5.783, 6.134], [-5.783, -1.932, 7.481], [-9.628, -9.633, 7.488], [-5.784, -5.781, 7.49], [-1.928, -1.931, 7.491], [-5.786, -9.634, 7.494], [-1.921, -5.776, 7.502], [-5.771, -0.003, 8.836], [-5.805, -3.857, 8.847], [-1.932, -0.0, 8.85], [-5.81, -7.704, 8.876], [-9.606, -7.714, 8.878], [-1.918, -3.853, 8.868], [-7.699, -0.034, 10.172], [-3.854, -7.7, 10.169], [-3.871, -3.827, 10.172], [-7.71, -11.526, 10.202], [-7.705, -3.886, 10.243], [-7.706, -7.684, 10.298], [-7.666, -1.944, 11.61], [-3.826, -9.67, 11.574], [-3.893, -5.758, 11.58], [-3.863, -1.89, 11.62], [-7.73, -5.749, 11.752], [-7.717, -9.672, 11.714], [-5.718, -8.927, 12.766], [-9.728, -6.458, 12.834], [-9.667, -9.056, 12.853], [-5.759, -6.295, 12.885], [-1.895, -1.93, 12.917], [-5.77, -1.827, 12.965], [-4.164, -11.332, 13.331], [-3.571, -3.962, 13.237], [-6.924, -11.212, 13.525], [-8.532, -4.193, 13.679], [-2.651, -7.744, 14.897], [-5.355, -7.74, 14.912], [-5.31, -3.163, 15.128], [-6.534, -0.763, 15.21], [-1.436, -0.822, 15.363], [-6.653, -5.476, 15.381], [-9.1, -10.008, 15.537], [-7.842, -7.745, 15.838], [-4.057, -5.473, 15.349], [-2.66, -3.12, 15.456], [-6.527, -9.948, 15.766], [-3.961, -9.859, 15.654], [-4.027, -0.814, 15.618], [-9.205, -5.586, 15.817], [-7.76, -3.102, 15.906], [-6.56, -2.41, 18.176], [-1.469, -2.391, 18.04], [-7.879, -4.735, 18.108], [-4.049, -2.443, 17.749], [-2.798, -4.75, 17.962], [-9.199, -7.042, 18.149], [-5.339, -4.703, 17.648], [-4.0, -7.152, 17.347], [-10.443, -9.339, 18.086], [-6.494, -6.996, 18.137], [-5.278, -9.296, 18.137], [-0.183, -0.11, 17.712], [-7.865, -9.323, 18.045], [-2.746, -0.096, 18.035], [-5.337, -0.101, 17.795], [-6.598, -0.79, 20.267], [-1.45, -0.801, 20.358], [-7.883, -3.127, 20.462], [-4.026, -0.859, 20.401], [-2.764, -3.152, 20.245], [-9.178, -5.462, 20.462], [-5.301, -3.156, 20.501], [-4.036, -5.476, 20.319], [-2.752, -7.763, 20.467], [-6.575, -5.44, 20.341], [-5.303, -7.756, 20.536], [-4.03, -10.05, 20.472], [-7.873, -7.768, 20.526], [-6.582, -10.071, 20.416], [-9.152, -10.101, 20.331], [-6.585, -2.411, 22.846], [-1.459, -2.375, 22.727], [-7.872, -4.709, 22.773], [-4.019, -2.417, 22.787], [-2.737, -4.706, 22.768], [-9.158, -7.051, 22.868], [-5.301, -4.723, 22.771], [-4.031, -7.068, 22.847], [-10.453, -9.371, 22.781], [-6.57, -7.078, 22.891], [-5.296, -9.391, 23.256], [-0.181, -0.08, 22.711], [-7.845, -9.382, 22.741], [-2.71, -0.083, 22.795], [-5.3, -0.094, 22.724]]}, "structure_relaxed_in_r2scan": {"lattice_angstrom": [[-7.707, 0.0, 0.0], [-3.854, -11.561, 0.0], [2.464, -2.382, 41.447]], "species": ["Zn", "Zn", "Zn", "Zn", "Zn", "Zn", "Zn", "Zn", "Zn", "Zn", "Zn", "Zn", "Zn", "Zn", "Zn", "Zn", "Zn", "Zn", "Zn", "Zn", "Zn", "Zn", "P", "P", "P", "P", "P", "P", "Ga", "Ga", "Ga", "Ga", "Ga", "Ga", "P", "P", "P", "P", "P", "P", "Ga", "Ga", "Ga", "Ga", "Ga", "Ga", "P", "P", "P", "P", "P", "P", "Ga", "Ga", "Ga", "Ga", "Ga", "Ga", "P", "P", "P", "P", "P", "P", "Ga", "Ga", "Ga", "Ga", "Ga", "Ga", "P", "P", "P", "P", "P", "P", "Ga", "Ga", "Ga", "Ga", "Ga", "Ga", "P", "P", "P", "P", "P", "P", "Ga", "Ga", "Ga", "Ga", "Ga", "Ga", "P", "P", "P", "P", "P", "P", "Ga", "Ga", "Ga", "Ga", "Ga", "Ga", "P", "P", "P", "P", "P", "P", "Ga", "Ga", "Ga", "Ga", "Ga", "Ga", "P", "P", "P", "P", "P", "P", "Ga", "Ga", "Ga", "Ga", "Ga", "Ga", "P", "P", "P", "P", "P", "P", "Zn", "Zn", "Zn", "Zn", "Zn", "Zn", "Zn", "Zn", "Zn", "Zn", "Zn", "Zn", "Zn", "Zn", "Zn", "Zn", "Zn", "Zn", "Zn", "Zn", "Zn", "Zn", "Zn", "Zn", "Zn", "Zn", "Zn", "Zn", "Zn", "Zn", "Zn", "Zn", "Zn", "Zn", "Zn", "Zn", "Zn", "Zn", "Zn", "Zn", "Zn", "Zn", "Zn", "Zn", "Zn", "Zn", "Zn", "Zn", "Zn", "Zn", "Zn", "Zn", "Zn", "Zn", "Zn", "Zn", "Zn", "Zn", "Zn", "Zn", "Zn", "Zn", "Zn", "Zn", "Zn", "Zn", "Zn", "Zn", "Zn", "Zn"], "cartesian_positions_angstrom": [[-5.136, -10.064, -16.605], [-10.317, -10.058, -16.589], [-3.869, -3.029, -16.516], [-5.164, -5.459, -16.541], [-1.29, -3.102, -16.579], [-5.151, -0.737, -16.505], [-6.458, -3.092, -16.537], [-2.578, -5.462, -16.549], [-2.596, -0.748, -16.526], [-3.877, -7.772, -16.527], [-6.426, -7.751, -16.263], [-9.026, -7.75, -16.334], [-7.732, -10.038, -16.236], [-7.721, -5.386, -16.206], [-7.728, -0.786, -16.343], [-3.868, -4.613, -14.436], [-5.826, -1.906, -14.303], [-1.919, -1.912, -14.321], [-6.056, -9.583, -14.204], [-9.384, -9.576, -14.19], [-6.335, -5.789, -14.141], [-9.113, -5.802, -14.152], [-5.805, -11.555, -13.033], [-9.635, -11.552, -13.026], [-5.772, -3.808, -12.975], [-1.956, -3.814, -12.985], [-5.837, -7.684, -12.941], [-9.603, -7.682, -12.933], [-11.575, -11.536, -11.667], [-3.863, -0.01, -11.635], [-3.866, -7.698, -11.644], [-7.719, -7.747, -11.538], [-7.719, -3.858, -11.546], [-3.86, -3.819, -11.512], [-7.718, -1.893, -10.248], [-3.863, -9.628, -10.261], [-3.862, -1.889, -10.202], [-3.864, -5.789, -10.231], [-7.714, -9.676, -10.207], [-7.715, -5.789, -10.208], [-9.653, -9.643, -8.878], [-5.776, -9.643, -8.876], [-1.925, -1.915, -8.857], [-5.799, -1.915, -8.86], [-9.649, -5.777, -8.858], [-5.782, -5.775, -8.856], [-1.932, -3.848, -7.498], [-5.786, -3.847, -7.497], [-9.641, -7.713, -7.504], [-5.783, -7.712, -7.504], [-9.648, -11.556, -7.491], [-5.776, -11.556, -7.49], [-7.711, -7.709, -6.14], [-7.712, -3.854, -6.134], [-3.857, -7.708, -6.137], [-3.858, -3.85, -6.134], [-3.858, 0.001, -6.138], [-7.711, -0.0, -6.126], [-7.708, -5.781, -4.769], [-7.708, -1.927, -4.769], [-3.854, -5.781, -4.769], [-3.854, -1.927, -4.769], [-7.708, -9.634, -4.769], [-3.854, -9.634, -4.769], [-5.781, -9.634, -3.406], [-5.781, -5.781, -3.406], [-9.634, -9.634, -3.406], [-1.927, -5.781, -3.406], [-1.927, -1.927, -3.406], [-5.781, -1.927, -3.406], [-5.781, -7.708, -2.044], [-5.781, -3.854, -2.044], [-9.634, -7.708, -2.044], [-1.927, -3.854, -2.044], [-1.927, 0.0, -2.044], [-5.781, 0.0, -2.044], [-3.854, -11.561, -0.681], [-3.854, -7.708, -0.681], [-7.708, -11.561, -0.681], [-7.708, -7.708, -0.681], [-7.708, -3.854, -0.681], [-3.854, -3.854, -0.681], [-3.854, -9.634, 0.681], [-3.854, -5.781, 0.681], [-7.708, -9.634, 0.681], [-7.708, -5.781, 0.681], [-7.708, -1.927, 0.681], [-3.854, -1.927, 0.681], [-5.781, -1.927, 2.044], [-9.634, -9.634, 2.044], [-1.927, -1.927, 2.044], [-5.781, -9.634, 2.044], [-5.781, -5.781, 2.044], [-9.634, -5.781, 2.044], [-5.781, 0.0, 3.406], [-9.634, -7.708, 3.406], [-1.927, 0.0, 3.406], [-5.781, -7.708, 3.406], [-5.781, -3.854, 3.406], [-1.927, -3.854, 3.406], [-3.854, -3.854, 4.769], [-7.708, -11.561, 4.769], [-7.708, -3.854, 4.769], [-3.854, -11.561, 4.769], [-3.854, -7.708, 4.769], [-7.708, -7.708, 4.769], [-3.855, -1.931, 6.14], [-7.708, -9.629, 6.145], [-7.714, -1.924, 6.138], [-3.859, -9.626, 6.15], [-3.849, -5.786, 6.152], [-7.71, -5.784, 6.148], [-5.787, -1.926, 7.498], [-9.634, -9.629, 7.511], [-5.782, -5.782, 7.514], [-1.931, -1.928, 7.511], [-5.788, -9.636, 7.523], [-1.923, -5.77, 7.53], [-5.779, 0.004, 8.862], [-5.799, -3.853, 8.869], [-1.941, -0.004, 8.882], [-5.804, -7.703, 8.918], [-9.621, -7.707, 8.914], [-1.916, -3.844, 8.901], [-7.706, -0.032, 10.217], [-3.858, -7.718, 10.252], [-3.874, -3.819, 10.22], [-7.725, -11.531, 10.25], [-7.693, -3.878, 10.284], [-7.716, -7.711, 10.335], [-7.642, -1.936, 11.655], [-3.854, -9.702, 11.651], [-3.921, -5.726, 11.648], [-3.874, -1.887, 11.664], [-7.739, -5.742, 11.785], [-7.729, -9.68, 11.758], [-5.739, -8.97, 12.874], [-9.748, -6.52, 12.844], [-9.676, -9.065, 12.885], [-5.79, -6.377, 12.909], [-1.889, -2.033, 12.935], [-5.762, -1.917, 13.075], [-4.189, -11.426, 13.409], [-3.604, -4.027, 13.375], [-6.876, -11.325, 13.495], [-8.535, -4.268, 13.661], [-2.659, -7.767, 14.944], [-5.288, -7.719, 14.997], [-5.255, -3.185, 15.291], [-6.53, -0.772, 15.378], [-1.422, -0.812, 15.537], [-6.578, -5.489, 15.604], [-9.113, -10.004, 15.638], [-7.839, -7.768, 15.722], [-3.998, -5.532, 15.62], [-2.65, -3.116, 15.537], [-6.517, -9.959, 15.695], [-3.965, -9.909, 15.705], [-4.017, -0.79, 15.655], [-9.164, -5.588, 15.784], [-7.766, -3.14, 15.812], [-6.544, -2.371, 17.951], [-1.441, -2.378, 17.997], [-7.847, -4.708, 18.084], [-4.002, -2.409, 17.808], [-2.726, -4.697, 17.924], [-9.141, -7.038, 18.041], [-5.283, -4.706, 17.87], [-3.996, -7.042, 17.904], [-10.412, -9.299, 17.997], [-6.519, -7.038, 17.939], [-5.265, -9.298, 18.032], [-0.14, -0.061, 17.94], [-7.837, -9.33, 18.018], [-2.69, -0.07, 17.908], [-5.298, -0.068, 17.866], [-6.553, -0.832, 20.226], [-1.42, -0.836, 20.309], [-7.85, -3.138, 20.341], [-3.97, -0.859, 20.267], [-2.706, -3.166, 20.268], [-9.134, -5.464, 20.363], [-5.263, -3.173, 20.221], [-3.988, -5.481, 20.325], [-2.718, -7.776, 20.323], [-6.54, -5.486, 20.307], [-5.268, -7.785, 20.35], [-4.001, -10.084, 20.389], [-7.84, -7.791, 20.385], [-6.542, -10.105, 20.337], [-9.127, -10.094, 20.302], [-6.553, -2.414, 22.612], [-1.428, -2.374, 22.664], [-7.848, -4.716, 22.623], [-3.997, -2.416, 22.632], [-2.706, -4.701, 22.624], [-9.135, -7.044, 22.664], [-5.28, -4.696, 22.612], [-4.015, -7.048, 22.708], [-10.422, -9.363, 22.668], [-6.552, -7.051, 22.657], [-5.276, -9.341, 22.841], [-0.155, -0.09, 22.641], [-7.835, -9.371, 22.659], [-2.686, -0.088, 22.656], [-5.274, -0.097, 22.54]]}}, {"contact_face": "(0001)", "contact_strains_percent": [5.8, -6.1], "area_angstrom2": 89.1, "formula": "Ga48P54Zn75", "electron_barrier_eV": 1.28, "hole_barrier_eV": 0.95, "interface_energy_J_per_m2": 0.31, "rough_electron_barriers_at_the_semiconductors_upper_and_lower_faces_from_the_field_in_its_middle_eV": null, "k_mesh": [4, 2, 1], "largest_force_eV_per_angstrom": 0.056, "relaxation_settled": true, "thickest_mixed_layer_angstrom": 0.0, "contact_atoms": 75, "contact_atoms_over_3.6_angstrom_from_the_semiconductors": 56, "structure_from_the_learned_potential": {"lattice_angstrom": [[7.707, 0.0, 0.0], [0.0, 11.561, 0.0], [0.511, 4.646, 36.172]], "species": ["Zn", "Zn", "Zn", "Zn", "Zn", "Zn", "Zn", "Zn", "Zn", "Zn", "Zn", "Zn", "Zn", "Zn", "Zn", "Zn", "Zn", "Zn", "Zn", "Zn", "Zn", "Zn", "Zn", "P", "P", "P", "P", "P", "P", "Ga", "Ga", "Ga", "Ga", "Ga", "Ga", "P", "P", "P", "P", "P", "P", "Ga", "Ga", "Ga", "Ga", "Ga", "Ga", "P", "P", "P", "P", "P", "P", "Ga", "Ga", "Ga", "Ga", "Ga", "Ga", "P", "P", "P", "P", "P", "P", "Ga", "Ga", "Ga", "Ga", "Ga", "Ga", "P", "P", "P", "P", "P", "P", "Ga", "Ga", "Ga", "Ga", "Ga", "Ga", "P", "P", "P", "P", "P", "P", "Ga", "Ga", "Ga", "Ga", "Ga", "Ga", "P", "P", "P", "P", "P", "P", "Ga", "Ga", "Ga", "Ga", "Ga", "Ga", "P", "P", "P", "P", "P", "P", "Ga", "Ga", "Ga", "Ga", "Ga", "Ga", "P", "P", "P", "P", "P", "P", "Zn", "Zn", "Zn", "Zn", "Zn", "Zn", "Zn", "Zn", "Zn", "Zn", "Zn", "Zn", "Zn", "Zn", "Zn", "Zn", "Zn", "Zn", "Zn", "Zn", "Zn", "Zn", "Zn", "Zn", "Zn", "Zn", "Zn", "Zn", "Zn", "Zn", "Zn", "Zn", "Zn", "Zn", "Zn", "Zn", "Zn", "Zn", "Zn", "Zn", "Zn", "Zn", "Zn", "Zn", "Zn", "Zn", "Zn", "Zn", "Zn", "Zn", "Zn", "Zn"], "cartesian_positions_angstrom": [[4.54, 8.046, -14.002], [4.531, 0.943, -14.206], [4.552, 3.662, -13.78], [7.092, 8.067, -14.041], [7.11, 3.67, -13.849], [7.127, 0.945, -14.213], [1.974, 0.905, -13.949], [1.958, 8.098, -13.497], [3.256, 10.229, -14.163], [5.825, 5.878, -13.834], [5.82, 10.272, -13.58], [1.965, 3.623, -13.336], [3.288, 5.857, -13.312], [0.659, 5.871, -13.375], [0.678, 10.234, -14.131], [5.823, 2.067, -12.165], [1.926, 1.821, -11.667], [3.946, 11.554, -11.76], [7.637, -0.02, -11.744], [3.757, 3.875, -11.388], [0.137, 7.688, -11.52], [3.738, 7.701, -11.499], [0.119, 3.887, -11.423], [7.721, 9.67, -10.368], [3.857, 9.688, -10.369], [3.902, 1.863, -10.21], [0.013, 5.799, -10.204], [3.85, 5.805, -10.197], [7.65, 1.87, -10.225], [1.933, 9.65, -8.961], [5.786, 5.809, -8.857], [5.788, 9.628, -8.974], [1.929, 5.811, -8.836], [1.928, 1.898, -8.744], [5.781, 1.893, -8.707], [5.783, 7.742, -7.521], [1.922, 11.511, -7.486], [1.929, 7.75, -7.52], [5.781, 3.877, -7.481], [1.925, 3.87, -7.485], [5.781, 11.488, -7.484], [3.853, -0.011, -6.12], [3.852, 3.855, -6.115], [3.855, 7.72, -6.15], [-0.001, -0.01, -6.118], [0.003, 3.854, -6.114], [0.005, 7.721, -6.149], [3.854, 1.927, -4.769], [3.854, 5.781, -4.769], [3.854, 9.634, -4.769], [0.0, 1.927, -4.769], [0.0, 5.781, -4.769], [0.0, 9.634, -4.769], [5.781, 9.634, -3.406], [5.781, 1.927, -3.406], [5.781, 5.781, -3.406], [1.927, 9.634, -3.406], [1.927, 1.927, -3.406], [1.927, 5.781, -3.406], [5.781, 0.0, -2.044], [5.781, 3.854, -2.044], [5.781, 7.708, -2.044], [1.927, 0.0, -2.044], [1.927, 3.854, -2.044], [1.927, 7.708, -2.044], [0.0, 7.708, -0.681], [0.0, 0.0, -0.681], [0.0, 3.854, -0.681], [3.854, 7.708, -0.681], [3.854, 0.0, -0.681], [3.854, 3.854, -0.681], [0.0, 9.634, 0.681], [0.0, 1.927, 0.681], [0.0, 5.781, 0.681], [3.854, 9.634, 0.681], [3.854, 1.927, 0.681], [3.854, 5.781, 0.681], [1.927, 5.781, 2.044], [1.927, 9.634, 2.044], [1.927, 1.927, 2.044], [5.781, 5.781, 2.044], [5.781, 9.634, 2.044], [5.781, 1.927, 2.044], [1.927, 7.708, 3.406], [1.927, 0.0, 3.406], [1.927, 3.854, 3.406], [5.781, 7.708, 3.406], [5.781, 0.0, 3.406], [5.781, 3.854, 3.406], [3.854, 3.854, 4.769], [3.854, 7.708, 4.769], [3.854, 0.0, 4.769], [7.708, 3.854, 4.769], [7.708, 7.708, 4.769], [7.708, 0.0, 4.769], [3.848, 5.783, 6.124], [3.851, 9.628, 6.13], [3.852, 1.927, 6.131], [7.709, 5.781, 6.124], [7.707, 9.632, 6.133], [7.706, 1.928, 6.135], [5.779, 5.781, 7.479], [1.925, 5.785, 7.489], [5.777, 9.629, 7.495], [1.929, 9.625, 7.5], [1.929, 1.93, 7.501], [5.776, 1.932, 7.497], [5.772, 7.691, 8.856], [5.758, 3.87, 8.849], [1.934, 3.869, 8.855], [1.928, 7.694, 8.872], [1.937, 11.555, 8.854], [5.774, 11.559, 8.849], [-0.01, 3.869, 10.173], [-0.012, 7.754, 10.211], [0.001, 11.532, 10.189], [3.86, 7.685, 10.237], [3.86, -0.001, 10.228], [3.848, 3.897, 10.245], [-0.034, 5.766, 11.638], [7.704, 1.922, 11.525], [3.879, 9.632, 11.589], [3.835, 5.802, 11.662], [-0.004, 9.636, 11.615], [3.848, 1.952, 11.592], [1.935, 6.045, 12.946], [5.798, 9.422, 12.859], [5.824, 1.985, 12.796], [1.934, 9.359, 12.776], [1.875, 2.0, 12.802], [5.707, 5.998, 12.99], [-0.014, 4.343, 13.59], [-0.046, 7.784, 14.901], [3.82, 10.031, 14.538], [7.682, 0.683, 14.705], [3.871, 2.925, 14.257], [2.532, 7.765, 14.797], [5.09, 7.738, 14.897], [3.8, 5.395, 15.268], [2.547, 0.686, 15.027], [5.097, 0.654, 15.034], [6.278, 2.956, 15.095], [1.484, 3.062, 15.076], [1.272, 5.674, 15.658], [6.366, 10.014, 15.312], [6.354, 5.593, 15.607], [1.256, 10.06, 15.18], [5.031, 6.431, 17.936], [6.324, 8.576, 17.564], [5.047, 10.881, 17.522], [6.345, 1.571, 17.426], [7.671, 3.858, 17.153], [-0.066, 6.385, 17.971], [1.218, 8.557, 17.342], [7.659, 10.886, 17.502], [1.23, 1.582, 17.315], [2.546, 4.026, 17.294], [2.51, 6.569, 18.177], [3.778, 8.601, 17.105], [2.512, 10.858, 17.52], [3.789, 1.662, 17.21], [5.076, 3.918, 17.222], [3.808, 4.731, 19.58], [3.745, 7.296, 20.429], [2.503, 9.585, 20.474], [3.777, 0.197, 19.827], [5.082, 2.467, 19.738], [6.366, 4.724, 19.708], [-1.37, 7.3, 20.235], [5.036, 9.518, 19.872], [6.354, 0.216, 19.897], [-0.053, 2.47, 19.619], [1.229, 4.724, 19.65], [1.246, 7.297, 20.39], [-0.013, 9.51, 19.763], [1.238, 0.208, 19.95], [2.515, 2.44, 19.582]]}, "structure_relaxed_in_r2scan": {"lattice_angstrom": [[7.707, 0.0, 0.0], [0.0, 11.561, 0.0], [0.516, 4.552, 36.114]], "species": ["Zn", "Zn", "Zn", "Zn", "Zn", "Zn", "Zn", "Zn", "Zn", "Zn", "Zn", "Zn", "Zn", "Zn", "Zn", "Zn", "Zn", "Zn", "Zn", "Zn", "Zn", "Zn", "Zn", "P", "P", "P", "P", "P", "P", "Ga", "Ga", "Ga", "Ga", "Ga", "Ga", "P", "P", "P", "P", "P", "P", "Ga", "Ga", "Ga", "Ga", "Ga", "Ga", "P", "P", "P", "P", "P", "P", "Ga", "Ga", "Ga", "Ga", "Ga", "Ga", "P", "P", "P", "P", "P", "P", "Ga", "Ga", "Ga", "Ga", "Ga", "Ga", "P", "P", "P", "P", "P", "P", "Ga", "Ga", "Ga", "Ga", "Ga", "Ga", "P", "P", "P", "P", "P", "P", "Ga", "Ga", "Ga", "Ga", "Ga", "Ga", "P", "P", "P", "P", "P", "P", "Ga", "Ga", "Ga", "Ga", "Ga", "Ga", "P", "P", "P", "P", "P", "P", "Ga", "Ga", "Ga", "Ga", "Ga", "Ga", "P", "P", "P", "P", "P", "P", "Zn", "Zn", "Zn", "Zn", "Zn", "Zn", "Zn", "Zn", "Zn", "Zn", "Zn", "Zn", "Zn", "Zn", "Zn", "Zn", "Zn", "Zn", "Zn", "Zn", "Zn", "Zn", "Zn", "Zn", "Zn", "Zn", "Zn", "Zn", "Zn", "Zn", "Zn", "Zn", "Zn", "Zn", "Zn", "Zn", "Zn", "Zn", "Zn", "Zn", "Zn", "Zn", "Zn", "Zn", "Zn", "Zn", "Zn", "Zn", "Zn", "Zn", "Zn", "Zn"], "cartesian_positions_angstrom": [[4.564, 8.077, -13.978], [4.542, 1.007, -14.184], [4.58, 3.675, -13.703], [7.119, 8.08, -14.048], [7.102, 3.679, -13.772], [7.134, 1.01, -14.227], [1.988, 0.947, -14.007], [1.977, 8.121, -13.503], [3.263, 10.256, -14.155], [5.835, 5.904, -13.892], [5.841, 10.321, -13.795], [1.968, 3.644, -13.333], [3.305, 5.872, -13.309], [0.676, 5.89, -13.385], [0.709, 10.263, -14.176], [5.819, 2.069, -12.124], [1.934, 1.782, -11.687], [3.958, 11.574, -11.766], [7.667, -0.032, -11.804], [3.682, 3.851, -11.364], [0.228, 7.685, -11.513], [3.682, 7.694, -11.492], [0.223, 3.859, -11.389], [7.712, 9.678, -10.393], [3.85, 9.696, -10.389], [3.88, 1.853, -10.178], [0.009, 5.791, -10.217], [3.828, 5.795, -10.198], [7.643, 1.84, -10.23], [1.925, 9.661, -8.988], [5.778, 5.806, -8.887], [5.781, 9.623, -9.004], [1.913, 5.813, -8.842], [1.92, 1.889, -8.725], [5.774, 1.896, -8.712], [5.778, 7.739, -7.539], [1.916, 11.496, -7.475], [1.923, 7.761, -7.528], [5.778, 3.885, -7.484], [1.915, 3.875, -7.479], [5.778, 11.482, -7.494], [3.854, -0.014, -6.125], [3.849, 3.855, -6.122], [3.852, 7.72, -6.161], [-0.011, -0.015, -6.121], [-0.006, 3.856, -6.116], [-0.003, 7.721, -6.16], [3.854, 1.927, -4.769], [3.854, 5.781, -4.769], [3.854, 9.634, -4.769], [0.0, 1.927, -4.769], [0.0, 5.781, -4.769], [0.0, 9.634, -4.769], [5.781, 9.634, -3.406], [5.781, 1.927, -3.406], [5.781, 5.781, -3.406], [1.927, 9.634, -3.406], [1.927, 1.927, -3.406], [1.927, 5.781, -3.406], [5.781, 0.0, -2.044], [5.781, 3.854, -2.044], [5.781, 7.708, -2.044], [1.927, 0.0, -2.044], [1.927, 3.854, -2.044], [1.927, 7.708, -2.044], [0.0, 7.708, -0.681], [0.0, 0.0, -0.681], [0.0, 3.854, -0.681], [3.854, 7.708, -0.681], [3.854, 0.0, -0.681], [3.854, 3.854, -0.681], [0.0, 9.634, 0.681], [0.0, 1.927, 0.681], [0.0, 5.781, 0.681], [3.854, 9.634, 0.681], [3.854, 1.927, 0.681], [3.854, 5.781, 0.681], [1.927, 5.781, 2.044], [1.927, 9.634, 2.044], [1.927, 1.927, 2.044], [5.781, 5.781, 2.044], [5.781, 9.634, 2.044], [5.781, 1.927, 2.044], [1.927, 7.708, 3.406], [1.927, 0.0, 3.406], [1.927, 3.854, 3.406], [5.781, 7.708, 3.406], [5.781, 0.0, 3.406], [5.781, 3.854, 3.406], [3.854, 3.854, 4.769], [3.854, 7.708, 4.769], [3.854, 0.0, 4.769], [7.708, 3.854, 4.769], [7.708, 7.708, 4.769], [7.708, 0.0, 4.769], [3.851, 5.784, 6.128], [3.852, 9.633, 6.132], [3.853, 1.929, 6.134], [7.71, 5.785, 6.131], [7.708, 9.634, 6.139], [7.71, 1.928, 6.135], [5.779, 5.783, 7.487], [1.928, 5.788, 7.501], [5.775, 9.64, 7.502], [1.932, 9.632, 7.51], [1.928, 1.936, 7.508], [5.781, 1.934, 7.498], [5.765, 7.703, 8.856], [5.77, 3.869, 8.85], [1.931, 3.873, 8.868], [1.944, 7.703, 8.884], [1.936, 11.564, 8.866], [5.777, 11.569, 8.86], [-0.013, 3.869, 10.208], [-0.016, 7.782, 10.198], [0.002, 11.546, 10.215], [3.876, 7.673, 10.279], [3.86, 0.0, 10.244], [3.859, 3.895, 10.243], [-0.056, 5.797, 11.619], [7.702, 1.927, 11.565], [3.873, 9.66, 11.623], [3.834, 5.764, 11.671], [0.01, 9.647, 11.611], [3.85, 1.96, 11.587], [1.915, 6.3, 12.833], [5.829, 9.252, 12.824], [5.802, 2.001, 12.807], [1.913, 9.049, 12.706], [1.893, 2.054, 12.802], [5.7, 6.04, 12.994], [0.029, 4.48, 13.609], [-0.057, 7.782, 14.918], [3.795, 10.079, 14.319], [7.667, 0.711, 14.956], [3.858, 2.913, 14.306], [2.527, 7.763, 14.769], [5.069, 7.742, 14.882], [3.784, 5.453, 15.469], [2.544, 0.684, 15.012], [5.074, 0.646, 15.038], [6.309, 3.009, 15.06], [1.412, 3.071, 15.062], [1.277, 5.709, 15.762], [6.341, 10.022, 15.295], [6.353, 5.605, 15.671], [1.253, 10.066, 15.094], [5.038, 6.417, 17.968], [6.33, 8.583, 17.578], [5.04, 10.848, 17.528], [6.366, 1.542, 17.364], [7.657, 3.881, 17.286], [-0.051, 6.423, 18.044], [1.234, 8.521, 17.218], [7.68, 10.845, 17.527], [1.239, 1.574, 17.305], [2.541, 3.983, 17.283], [2.526, 6.556, 18.185], [3.776, 8.578, 17.063], [2.529, 10.829, 17.469], [3.801, 1.608, 17.234], [5.075, 3.895, 17.244], [3.798, 4.709, 19.608], [3.756, 7.275, 20.426], [2.508, 9.586, 20.519], [3.776, 0.165, 19.862], [5.08, 2.421, 19.68], [6.353, 4.676, 19.675], [-1.371, 7.274, 20.202], [5.038, 9.489, 19.921], [6.356, 0.182, 19.819], [-0.054, 2.425, 19.656], [1.24, 4.707, 19.62], [1.262, 7.275, 20.397], [0.002, 9.485, 19.826], [1.256, 0.166, 19.846], [2.516, 2.428, 19.547]]}}, {"contact_face": "(10-10)", "contact_strains_percent": [1.5, -3.0], "area_angstrom2": 74.3, "formula": "Ga40P45Zn63", "electron_barrier_eV": 1.41, "hole_barrier_eV": 0.82, "interface_energy_J_per_m2": 0.64, "rough_electron_barriers_at_the_semiconductors_upper_and_lower_faces_from_the_field_in_its_middle_eV": null, "k_mesh": [6, 2, 1], "largest_force_eV_per_angstrom": 0.058, "relaxation_settled": true, "thickest_mixed_layer_angstrom": 0.0, "contact_atoms": 63, "contact_atoms_over_3.6_angstrom_from_the_semiconductors": 45, "structure_from_the_learned_potential": {"lattice_angstrom": [[3.854, 3.854, 0.0], [-11.561, 7.707, 0.0], [5.851, -2.439, 36.249]], "species": ["Zn", "Zn", "Zn", "Zn", "Zn", "Zn", "Zn", "Zn", "Zn", "Zn", "Zn", "Zn", "Zn", "Zn", "Zn", "Zn", "Zn", "Zn", "Zn", "Zn", "Zn", "Zn", "P", "P", "P", "P", "P", "Ga", "Ga", "Ga", "Ga", "Ga", "P", "P", "P", "P", "P", "Ga", "Ga", "Ga", "Ga", "Ga", "P", "P", "P", "P", "P", "Ga", "Ga", "Ga", "Ga", "Ga", "P", "P", "P", "P", "P", "Ga", "Ga", "Ga", "Ga", "Ga", "P", "P", "P", "P", "P", "Ga", "Ga", "Ga", "Ga", "Ga", "P", "P", "P", "P", "P", "Ga", "Ga", "Ga", "Ga", "Ga", "P", "P", "P", "P", "P", "Ga", "Ga", "Ga", "Ga", "Ga", "P", "P", "P", "P", "P", "Ga", "Ga", "Ga", "Ga", "Ga", "P", "P", "P", "P", "P", "Zn", "Zn", "Zn", "Zn", "Zn", "Zn", "Zn", "Zn", "Zn", "Zn", "Zn", "Zn", "Zn", "Zn", "Zn", "Zn", "Zn", "Zn", "Zn", "Zn", "Zn", "Zn", "Zn", "Zn", "Zn", "Zn", "Zn", "Zn", "Zn", "Zn", "Zn", "Zn", "Zn", "Zn", "Zn", "Zn", "Zn", "Zn", "Zn", "Zn", "Zn"], "cartesian_positions_angstrom": [[-1.006, 1.273, -14.44], [-6.807, 5.03, -14.238], [-7.473, 7.665, -14.267], [-8.071, 10.26, -14.318], [-4.172, 4.371, -14.256], [0.226, 5.657, -14.325], [-9.355, 5.785, -14.358], [-2.358, 6.199, -14.582], [0.795, 3.135, -14.426], [-4.854, 7.0, -13.992], [-9.991, 8.296, -13.78], [-1.672, 3.749, -13.605], [-1.959, 1.41, -12.085], [-5.366, 5.264, -12.097], [-6.11, 8.388, -12.106], [1.942, 2.623, -12.143], [-1.385, 6.463, -12.273], [-8.554, 7.622, -11.723], [-11.213, 7.759, -11.596], [-3.037, 3.922, -11.459], [-3.639, 7.68, -11.657], [-0.31, 3.859, -11.44], [-7.684, 9.578, -10.409], [-7.769, 5.81, -10.396], [-3.82, 5.801, -10.243], [0.032, 5.846, -10.218], [0.006, 1.912, -10.196], [-5.838, 5.806, -8.911], [-9.58, 9.607, -8.86], [-5.768, 9.604, -8.892], [-1.906, 5.804, -8.794], [-1.896, 1.918, -8.776], [-9.624, 7.678, -7.521], [-5.799, 7.702, -7.514], [-5.802, 3.898, -7.5], [1.95, 3.821, -7.486], [-1.918, 3.864, -7.463], [-7.685, 11.562, -6.126], [-3.874, 7.71, -6.131], [-7.711, 7.703, -6.132], [0.019, 3.849, -6.115], [-3.866, 3.864, -6.124], [0.0, 1.927, -4.769], [-7.708, 5.781, -4.769], [-7.708, 9.634, -4.769], [0.0, 5.781, -4.769], [-3.854, 5.781, -4.769], [-5.781, 9.634, -3.406], [-1.927, 5.781, -3.406], [-5.781, 5.781, -3.406], [1.927, 1.927, -3.406], [-1.927, 1.927, -3.406], [-9.634, 7.708, -2.044], [-1.927, 7.708, -2.044], [-5.781, 7.708, -2.044], [1.927, 3.854, -2.044], [-1.927, 3.854, -2.044], [-3.854, 7.708, -0.681], [0.0, 3.854, -0.681], [-3.854, 3.854, -0.681], [-7.708, 7.708, -0.681], [3.854, 3.854, -0.681], [-7.708, 5.781, 0.681], [0.0, 5.781, 0.681], [-3.854, 5.781, 0.681], [-7.708, 9.634, 0.681], [0.0, 1.927, 0.681], [-1.927, 5.781, 2.044], [-9.634, 9.634, 2.044], [-1.927, 1.927, 2.044], [-5.781, 5.781, 2.044], [-5.781, 9.634, 2.044], [-1.927, 7.708, 3.406], [1.927, 3.854, 3.406], [-1.927, 3.854, 3.406], [-5.781, 7.708, 3.406], [-9.634, 7.708, 3.406], [0.0, 3.854, 4.769], [-7.708, 7.708, 4.769], [3.854, 3.854, 4.769], [-3.854, 3.854, 4.769], [-3.854, 7.708, 4.769], [-0.002, 5.78, 6.129], [-7.71, 9.633, 6.126], [-0.01, 1.927, 6.123], [-3.852, 5.779, 6.126], [-7.7, 5.778, 6.124], [-5.775, 9.628, 7.485], [-5.774, 5.78, 7.501], [1.917, 1.933, 7.487], [-1.927, 5.778, 7.502], [-1.93, 1.934, 7.503], [-9.64, 7.706, 8.827], [-5.769, 3.85, 8.858], [-5.77, 7.708, 8.853], [-1.94, 3.856, 8.873], [1.912, 3.856, 8.852], [-7.716, 7.713, 10.189], [-3.834, 7.705, 10.224], [-7.707, 11.545, 10.191], [-3.862, 3.848, 10.256], [-0.01, 3.878, 10.234], [-7.702, 5.8, 11.572], [-3.856, 5.787, 11.62], [-7.716, 9.632, 11.577], [0.009, 1.909, 11.559], [-0.011, 5.777, 11.658], [-5.797, 5.963, 12.839], [-5.774, 9.594, 12.785], [1.926, 1.923, 12.816], [-1.949, 5.749, 12.897], [-1.896, 1.826, 12.823], [0.06, 1.57, 14.659], [-6.328, 7.94, 14.835], [1.978, 3.526, 14.934], [-0.563, 4.13, 15.029], [-3.737, 7.314, 14.852], [-3.123, 4.751, 15.078], [-6.993, 10.542, 14.894], [-8.227, 6.04, 14.968], [-5.665, 5.382, 15.278], [-1.176, 6.714, 15.167], [-8.918, 8.578, 15.093], [-2.47, 2.222, 15.25], [-6.757, 6.468, 17.385], [-4.146, 5.845, 17.419], [-9.313, 7.118, 17.295], [3.55, 3.943, 17.119], [0.997, 4.517, 17.391], [-1.577, 5.18, 17.466], [-7.379, 9.032, 17.24], [-4.825, 8.39, 17.206], [1.614, 1.958, 17.416], [-0.918, 2.632, 17.454], [-3.504, 3.259, 17.439], [-2.241, 7.747, 17.422], [-8.28, 6.089, 19.623], [-5.653, 5.45, 19.693], [-10.83, 6.694, 19.407], [2.029, 3.472, 19.59], [-0.512, 4.165, 19.78], [-3.112, 4.824, 19.708], [-8.835, 8.647, 19.751], [-6.333, 8.022, 19.562], [0.142, 1.568, 19.7], [-2.436, 2.18, 19.724], [-5.041, 2.883, 19.69], [-3.774, 7.384, 19.554]]}, "structure_relaxed_in_r2scan": {"lattice_angstrom": [[3.854, 3.854, 0.0], [-11.561, 7.707, 0.0], [5.82, -2.422, 36.357]], "species": ["Zn", "Zn", "Zn", "Zn", "Zn", "Zn", "Zn", "Zn", "Zn", "Zn", "Zn", "Zn", "Zn", "Zn", "Zn", "Zn", "Zn", "Zn", "Zn", "Zn", "Zn", "Zn", "P", "P", "P", "P", "P", "Ga", "Ga", "Ga", "Ga", "Ga", "P", "P", "P", "P", "P", "Ga", "Ga", "Ga", "Ga", "Ga", "P", "P", "P", "P", "P", "Ga", "Ga", "Ga", "Ga", "Ga", "P", "P", "P", "P", "P", "Ga", "Ga", "Ga", "Ga", "Ga", "P", "P", "P", "P", "P", "Ga", "Ga", "Ga", "Ga", "Ga", "P", "P", "P", "P", "P", "Ga", "Ga", "Ga", "Ga", "Ga", "P", "P", "P", "P", "P", "Ga", "Ga", "Ga", "Ga", "Ga", "P", "P", "P", "P", "P", "Ga", "Ga", "Ga", "Ga", "Ga", "P", "P", "P", "P", "P", "Zn", "Zn", "Zn", "Zn", "Zn", "Zn", "Zn", "Zn", "Zn", "Zn", "Zn", "Zn", "Zn", "Zn", "Zn", "Zn", "Zn", "Zn", "Zn", "Zn", "Zn", "Zn", "Zn", "Zn", "Zn", "Zn", "Zn", "Zn", "Zn", "Zn", "Zn", "Zn", "Zn", "Zn", "Zn", "Zn", "Zn", "Zn", "Zn", "Zn", "Zn"], "cartesian_positions_angstrom": [[-0.978, 1.264, -14.488], [-6.817, 5.009, -14.255], [-7.493, 7.649, -14.277], [-8.096, 10.255, -14.383], [-4.15, 4.323, -14.269], [0.252, 5.638, -14.369], [-9.366, 5.779, -14.416], [-2.325, 6.163, -14.59], [0.818, 3.118, -14.37], [-4.849, 6.976, -14.081], [-10.011, 8.25, -13.76], [-1.666, 3.7, -13.572], [-1.983, 1.3, -12.148], [-5.372, 5.301, -12.143], [-6.114, 8.385, -12.176], [1.95, 2.527, -12.101], [-1.396, 6.518, -12.298], [-8.549, 7.646, -11.709], [-11.236, 7.772, -11.542], [-3.059, 3.927, -11.476], [-3.66, 7.699, -11.683], [-0.328, 3.828, -11.434], [-7.667, 9.577, -10.384], [-7.783, 5.822, -10.392], [-3.809, 5.816, -10.256], [0.038, 5.834, -10.246], [0.005, 1.92, -10.148], [-5.829, 5.817, -8.937], [-9.576, 9.628, -8.849], [-5.761, 9.61, -8.885], [-1.896, 5.818, -8.817], [-1.905, 1.916, -8.774], [-9.622, 7.688, -7.508], [-5.79, 7.702, -7.508], [-5.795, 3.907, -7.508], [1.943, 3.831, -7.461], [-1.926, 3.874, -7.472], [-7.684, 11.563, -6.123], [-3.864, 7.708, -6.135], [-7.707, 7.702, -6.131], [0.004, 3.848, -6.115], [-3.868, 3.866, -6.129], [0.0, 1.927, -4.769], [-7.708, 5.781, -4.769], [-7.708, 9.634, -4.769], [0.0, 5.781, -4.769], [-3.854, 5.781, -4.769], [-5.781, 9.634, -3.406], [-1.927, 5.781, -3.406], [-5.781, 5.781, -3.406], [1.927, 1.927, -3.406], [-1.927, 1.927, -3.406], [-9.634, 7.708, -2.044], [-1.927, 7.708, -2.044], [-5.781, 7.708, -2.044], [1.927, 3.854, -2.044], [-1.927, 3.854, -2.044], [-3.854, 7.708, -0.681], [0.0, 3.854, -0.681], [-3.854, 3.854, -0.681], [-7.708, 7.708, -0.681], [3.854, 3.854, -0.681], [-7.708, 5.781, 0.681], [0.0, 5.781, 0.681], [-3.854, 5.781, 0.681], [-7.708, 9.634, 0.681], [0.0, 1.927, 0.681], [-1.927, 5.781, 2.044], [-9.634, 9.634, 2.044], [-1.927, 1.927, 2.044], [-5.781, 5.781, 2.044], [-5.781, 9.634, 2.044], [-1.927, 7.708, 3.406], [1.927, 3.854, 3.406], [-1.927, 3.854, 3.406], [-5.781, 7.708, 3.406], [-9.634, 7.708, 3.406], [0.0, 3.854, 4.769], [-7.708, 7.708, 4.769], [3.854, 3.854, 4.769], [-3.854, 3.854, 4.769], [-3.854, 7.708, 4.769], [-0.003, 5.78, 6.129], [-7.709, 9.635, 6.125], [-0.01, 1.929, 6.124], [-3.849, 5.78, 6.126], [-7.7, 5.779, 6.124], [-5.775, 9.626, 7.484], [-5.773, 5.78, 7.495], [1.918, 1.936, 7.482], [-1.927, 5.778, 7.502], [-1.933, 1.932, 7.499], [-9.638, 7.71, 8.819], [-5.767, 3.854, 8.853], [-5.766, 7.706, 8.851], [-1.94, 3.852, 8.869], [1.912, 3.857, 8.853], [-7.718, 7.706, 10.18], [-3.829, 7.708, 10.22], [-7.702, 11.545, 10.185], [-3.862, 3.855, 10.251], [-0.015, 3.877, 10.231], [-7.715, 5.802, 11.555], [-3.843, 5.791, 11.61], [-7.7, 9.631, 11.549], [0.015, 1.906, 11.558], [-0.021, 5.78, 11.636], [-5.798, 6.047, 12.775], [-5.78, 9.586, 12.783], [1.95, 1.926, 12.778], [-1.944, 5.74, 12.891], [-1.91, 1.763, 12.776], [0.071, 1.586, 14.59], [-6.299, 7.935, 14.793], [2.003, 3.554, 14.888], [-0.545, 4.134, 15.055], [-3.728, 7.303, 14.913], [-3.108, 4.747, 15.05], [-6.989, 10.565, 14.916], [-8.22, 6.038, 14.952], [-5.656, 5.374, 15.207], [-1.158, 6.713, 15.143], [-8.906, 8.594, 15.059], [-2.459, 2.235, 15.222], [-6.76, 6.482, 17.355], [-4.152, 5.848, 17.377], [-9.328, 7.126, 17.303], [3.536, 3.936, 17.202], [0.992, 4.516, 17.41], [-1.58, 5.182, 17.464], [-7.38, 9.044, 17.262], [-4.83, 8.4, 17.254], [1.608, 1.97, 17.401], [-0.927, 2.622, 17.447], [-3.517, 3.257, 17.477], [-2.244, 7.738, 17.412], [-8.27, 6.078, 19.665], [-5.664, 5.455, 19.673], [-10.806, 6.696, 19.505], [2.028, 3.482, 19.683], [-0.522, 4.174, 19.825], [-3.112, 4.824, 19.746], [-8.841, 8.641, 19.75], [-6.325, 8.006, 19.632], [0.13, 1.581, 19.766], [-2.449, 2.215, 19.756], [-5.064, 2.887, 19.759], [-3.771, 7.37, 19.594]]}}], "notes_on_the_results": {"why_null": "Values of barrier_standard_error_eV, barrier_standard_error_is and rough_electron_barriers_at_the_semiconductors_upper_and_lower_faces_from_the_field_in_its_middle_eV that aren't known to be sound are left out.", "notes": ["in cells 1, 2, 3 and 4 the two interfaces together are rich in the semiconductor's anions, as the search could choose among a face's endings and add atoms; a real contact with fewer to draw on could have another barrier", "in cell 3 part of the thin contact has sheared or left its crystal's sites, and the interface energy includes what that gained", "the search could add or remove atoms at the chemical potentials given, as if from a reservoir, and the interface energy includes what that gained; had the two crystals been their only source, with pure elements left over, the same cells would give 0.78 J/m², or less if those elements reacted in turn", "in cell 4 the thin contact has sheared, changed its structure or lost its order, as most atoms in its middle have left its crystal's sites, and the interface energy includes what that gained", "the learned potential has this contact's own cell up to 12% from r²SCAN's, so its choice of cells is less sure"]}, "run_times": ["structure search with the learned potential PET-MAD, 4 runs (145 to 206 atoms): 480 to 1,318 s each on 16 vCPUs (AMD EPYC, Intel Xeon).", "r²SCAN relaxation in our DFT code, 4 runs (145 to 206 atoms): 216 to 492 s each on 16 vCPUs (AMD EPYC, Intel Xeon).", "r²SCAN single point in our DFT code (145 atoms): 1,253 s on 16 vCPUs (Intel Xeon).", "r²SCAN single point in our DFT code (206 atoms): 145 s on 60 vCPUs (AMD EPYC).", "r²SCAN single point in our DFT code, 2 runs (148 to 177 atoms): 148 to 304 s each on 16 vCPUs (AMD EPYC, Intel Xeon).", "r²SCAN relaxation of the bulk contact, strained and unstrained, in our DFT code, 4 runs (2 atoms): 170 to 333 s each on 4 vCPUs (AMD EPYC)."]}